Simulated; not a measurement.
{"formula": "Pd4Pt7In", "space_group": "P-1", "property": "plasma frequency and Fermi velocity", "method": {"name": "r²SCAN", "program": "The DFT code and BoltzTraP2 26.3.1", "known_error": "In our tests on 28 metals, its plasma frequencies missed the measured ones by 13% in the median and were mostly too high, most of all in the magnets Fe and FeSn, at 1.7 and 2.6 times the measured."}, "notes": ["BoltzTraP2 interpolated the bands from 12238 irreducible k-points. The sums over the Fermi surface are at 300 K, without spin–orbit coupling. The plasma frequency is Drude's, unscreened. All electrons are taken to have one mean free path λ, which isn't calculated. Correlations that make electrons heavier are left out.", "These are the figures of the magnetic order that is given, and can change much with that order."], "caution": "Some of these results are doubtful; see the notes after them.", "structure": {"cell": {"a": 4.826, "b": 5.575, "c": 7.109, "alpha": 91.12, "beta": 103.17, "gamma": 89.97}, "sites": [["Pd", "2i", 0.2232, 0.0022, 0.6678], ["Pd", "2i", 0.2787, 0.7509, 0.3314], ["Pt", "1a", 0, 0, 0], ["Pt", "2i", 0.2262, 0.5029, 0.6634], ["Pt", "2i", 0.2756, 0.2488, 0.3323], ["Pt", "2i", 0.4983, 0.7529, 0.9966], ["In", "1c", 0, 0.5, 0]], "relaxed_in": "r²SCAN", "starting_structure": "a calculated one from the Alexandria database"}, "values": {"plasma_frequency_eV": 3.77, "rms_fermi_velocity_1e5_m_per_s": 2.52, "resistivity_times_mean_free_path_1e-16_ohm_m2": 10.6, "lowest_plasma_frequency_eV": 3.38, "highest_plasma_frequency_eV": 4.29, "resistivity_times_mean_free_path_along_best_axis_1e-16_ohm_m2": 8.55, "resistivity_times_mean_free_path_along_worst_axis_1e-16_ohm_m2": 12.7, "spin_polarisation_of_current_percent": 17}, "ground_state": {"method": "r²SCAN", "program": "dft", "energy_above_hull_meV_per_atom": 60, "magnetic_order": "ferromagnetic", "kind_of_order_is_decided_in_this_method": false}, "notes_on_the_results": {"notes": ["The plasma frequency is 4.29 eV at 3° from b, 3.57 at 11° from a and 3.38 at 11° from the normal to the ab plane, with a root mean square of 3.77.", "The resistivity times λ is 8.55 × 10⁻¹⁶ Ω m² at 2° from the normal to the ac plane, 11.4 at 6° from a and 12.7 at 6° from the normal to the ab plane, with a harmonic mean of 10.6.", "The mean plasma frequency is 2.89 eV for the majority spin and 2.42 eV for the minority spin, which add in squares. In these sums the two spins have 0.54 and 0.79 states per eV and atom, with root-mean-square velocities of 3.04 and 2.10 × 10⁵ m/s. With one relaxation time, the current's spin polarisation is 17%, in favour of the majority spin.", "These figures aren't quite converged: between the two densest k-meshes that were used, the lowest, the middle and the highest plasma frequency differ by 0.09, 0.16 and 0.14 eV, and their root mean square by 3%.", "The remaining notes are on the crystal's structure and ground state.", "The magnetic order is undecided, since the lowest states are too close to rank with confidence. DFT often gives a metal weak moments that the real one lacks, so this one's may not be real.", "The moments vanish in a run with spin–orbit coupling, so the magnetic order that is given may exist only without it."]}, "run_times": {"this_property": ["r²SCAN single point with band energies, 53 runs (12 atoms, 480 k-points, spin-polarised): from 52 s (bands at 211 k-points) to 5.6 min (bands at 393 k-points) on 16 vCPUs, summing to 1.8 h.", "BoltzTraP2, band interpolation and Boltzmann transport, 3 runs (12 atoms, 25 bands): from 8 s (211 irreducible k-points) to 18 s (1,542 irreducible k-points) on 4 vCPUs, summing to 38 s.", "BoltzTraP2, band interpolation and Boltzmann transport, 2 runs (12 atoms, 25 bands): 45 s (4,322 irreducible k-points) and 7.0 min (12,238 irreducible k-points) on 32 vCPUs (Intel Xeon).", "Together these used 32 vCPU-hours."]}}